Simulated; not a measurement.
{"formula": "Rb3Y2BiSe6", "space_group": "C2/m", "property": "effective masses", "method": {"name": "r²SCAN+rVV10 without spin–orbit coupling or phonons, as the bare bands' conductivity masses, averaged over each edge's carriers at 300 K", "program": "The DFT code and BoltzTraP2 26.3.1", "known_error": "Without spin–orbit coupling, masses in compounds of Tl, Pb, Bi, Po or At can be far off, and in our tests on two lead chalcogenides were about four times the measured ones or more."}, "notes": ["A carrier's mass is the harmonic mean over directions.", "The distance to the next band is the least at one k-point, among the states within 0.1 eV of the edge.", "Spin–orbit coupling on its heavy atoms can change the masses markedly.", "Coordinates of k are in the reciprocal axes of the conventional cell.", "The remaining notes are on the crystal's structure and ground state.", "Without spin–orbit coupling, the gap in r²SCAN+rVV10 of a compound of Pb, Bi or Po can be far wider than the real one, as it is in PbTe and Bi₂Te₃.", "With spin–orbit coupling a gap in r²SCAN+rVV10 is usually too narrow, so it needn't be nearer the real one than the gap without."], "values": {"electron_mass_mₑ": 0.77, "electron_masses_by_direction_mₑ": {"at 10° from the normal to the ab plane": 0.63, "along b": 0.81, "at 10° from a": 0.92}, "electron_density_of_states_mass_mₑ": 1.4, "effective_density_of_conduction_states_at_300_K_per_cm3": 4.2e+19, "conduction_bottom_at": "zone-boundary point k = (0, 1, 0)", "distance_to_the_next_conduction_band_eV": 0.24, "hole_mass_mₑ": 1.4, "hole_masses_by_direction_mₑ": {"at 2° from a": 0.99, "along b": 1.0, "at 2° from the normal to the ab plane": 12}, "hole_density_of_states_mass_mₑ": 5.7, "effective_density_of_valence_states_at_300_K_per_cm3": 3.4e+20, "valence_top_at": "near k = (0.14, 0.3, −0.16)", "distance_to_the_next_valence_band_eV": 0.11}, "structure": {"cell": {"a": 7.34, "b": 12.709, "c": 8.258, "beta": 107.22}, "sites": [["Rb", "2a", 0, 0, 0], ["Rb", "4g", 0, 0.3359, 0], ["Y", "4h", 0, 0.1669, 0.5], ["Bi", "2d", 0, 0.5, 0.5], ["Se", "4i", 0.2259, 0, 0.6991], ["Se", "8j", 0.2369, 0.3298, 0.7001]], "relaxed_in": "r²SCAN+rVV10", "starting_structure": "a calculated one from the Alexandria database"}, "ground_state": {"method": "r²SCAN+rVV10", "program": "dft", "energy_above_hull_meV_per_atom": 0, "magnetic_order": "none"}, "run_times": {"this_property": ["r²SCAN+rVV10 single point with band energies, 6 runs (12 atoms, 3×3×3 k-mesh): from 12 s (bands at 55 k-points) to 49 s (bands at 320 k-points) on 16 vCPUs (Intel Xeon), summing to 2.9 min.", "r²SCAN+rVV10 single point with band energies (12 atoms, 3×3×3 k-mesh, bands at 1 k-point): 17 s on 4 vCPUs (Intel Xeon).", "BoltzTraP2, band interpolation and Boltzmann transport (12 atoms, 7 bands, 627 irreducible k-points): 27 s on 4 vCPUs (Intel Xeon).", "Together these used 50 vCPU-minutes."]}}